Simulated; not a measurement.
{"formula": "Ba4Pd2Ag5", "space_group": "P2/m", "property": "plasma frequency and Fermi velocity", "method": {"name": "r²SCAN", "program": "The DFT code and BoltzTraP2 26.3.1", "known_error": "In our tests on 28 metals, its plasma frequencies missed the measured ones by 13% in the median and were mostly too high, most of all in the magnets Fe and FeSn, at 1.7 and 2.6 times the measured."}, "notes": ["BoltzTraP2 interpolated the bands from 1282 irreducible k-points. The sums over the Fermi surface are at 300 K, without spin–orbit coupling. The plasma frequency is Drude's, unscreened. All electrons are taken to have one mean free path λ, which isn't calculated. Correlations that make electrons heavier are left out."], "structure": {"cell": {"a": 7.79, "b": 4.506, "c": 9.295, "beta": 92.31}, "sites": [["Ba", "2m", 0.256, 0, 0.3816], ["Ba", "2m", 0.2805, 0, 0.851], ["Pd", "2n", 0.4373, 0.5, 0.6332], ["Ag", "1b", 0, 0.5, 0], ["Ag", "2n", 0.0828, 0.5, 0.6346], ["Ag", "2n", 0.361, 0.5, 0.1148]], "relaxed_in": "r²SCAN", "starting_structure": "a calculated one from the Alexandria database"}, "values": {"plasma_frequency_eV": 3.1, "rms_fermi_velocity_1e5_m_per_s": 5.38, "resistivity_times_mean_free_path_1e-16_ohm_m2": 29.0, "lowest_plasma_frequency_eV": 2.65, "highest_plasma_frequency_eV": 3.71, "resistivity_times_mean_free_path_along_best_axis_1e-16_ohm_m2": 20.3, "resistivity_times_mean_free_path_along_worst_axis_1e-16_ohm_m2": 37.1}, "ground_state": {"method": "r²SCAN", "program": "dft", "energy_above_hull_meV_per_atom": 75, "magnetic_order": "none"}, "notes_on_the_results": {"notes": ["The plasma frequency is 3.71 eV at 8° from [101], 2.84 along b and 2.65 at 2° from [10−1], with a root mean square of 3.10. On their own k-mesh, these sums have 0.38 states per eV and atom at the Fermi level.", "The resistivity times λ is 20.3 × 10⁻¹⁶ Ω m² at 5° from [101], 36.8 at 5° from [10−1] and 37.1 along b, with a harmonic mean of 29.0."]}, "run_times": {"this_property": ["r²SCAN single point with band energies, 8 runs (11 atoms, 140 k-points): from 9 s (bands at 72 k-points) to 68 s (bands at 641 k-points) on 16 vCPUs, summing to 3.9 min.", "BoltzTraP2, band interpolation and Boltzmann transport, 4 runs (11 atoms): from 4 s (5 bands, 72 irreducible k-points) to 10 s (6 bands, 1,282 irreducible k-points) on 4 vCPUs (AMD EPYC), summing to 23 s.", "Together these used 64 vCPU-minutes."]}}